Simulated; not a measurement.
{"formula": "Ca2NiAl4Ge2", "space_group": "I4/mmm", "property": "optical response and colour of a metal", "method": {"name": "r²SCAN", "program": "dft", "known_error": "In our tests on 21 metals, its reflectance near 633 nm missed the measured one by 4 percentage points in the median, but by 19 to 28 in copper, TiN and AuAl₂, and in an earlier test by 38 in VN."}, "notes": ["The spectrum is that of independent particles, without local fields or spin–orbit coupling. The free electrons' damping isn't calculated, but taken as 0.1 eV. The transitions between bands are smeared by 0.1 eV, and their lifetimes, which would smooth peaks and dips, are left out.", "A reflectance is a flat surface's at normal incidence, and the colour is that of its mirror reflection in daylight. They and ε are means over polarisations. The film is free-standing and has that mean ε, and the sunlight is AM1.5G. The sphere is far smaller than the wavelength, and a value for a range is a mean over photon energy. The dip is the lowest clear local minimum from 390 to 750 nm, and its place is only rough.", "The lowest plasmon is taken as the first energy at which ε₁ rises through zero with an ε₂ under 2, or under 5 if that zero is sharp. The strongest peak of energy loss can lie far higher. Over 8 eV ε₁ often grazes zero, so the plasmon can be many eV wide, and another zero could have counted. Its energy hasn't been tested against measurement."], "structure": {"cell": {"a": 4.144, "c": 19.832}, "sites": [["Ca", "4e", 0, 0, 0.1865], ["Ni", "2a", 0, 0, 0], ["Al", "8g", 0, 0.5, 0.0657], ["Ge", "4e", 0, 0, 0.3467]], "relaxed_in": "r²SCAN", "starting_structure": "a calculated one, made by putting other elements into a structure from the Materials Project or the Crystallography Open Database and relaxing it with the learned potential PET-OMat"}, "values": {"unscreened_plasma_energy_of_free_electrons_eV": 2.2, "least_unscreened_plasma_energy_over_polarisations_eV": 1.44, "polarisation_of_plasmon_and_onset": "across c", "lowest_plasmon_eV": 15.04, "interband_onset_eV": null, "reflectance_percent": {"450 nm": 55, "550 nm": 49, "633 nm": 49, "650 nm": 49}, "permittivity_at_633_nm": {"ε1": 19, "ε2": 20}, "dip_in_reflectance": {"wavelength_nm": 430, "reflectance_percent": 51}, "interband_ε2": {"0.5 eV": 22, "0.75 eV": 16, "1 eV": 11, "1.25 eV": 6.6, "1.5 eV": 7.6, "2 eV": 20, "3 eV": 22, "5 eV": 8.2}, "colour_CIELAB": {"L*": 76, "a*": 1, "b*": -5, "C*": 5}, "sunlight_absorbed_by_an_opaque_piece_percent": 53, "daylight_through_a_10_nm_film_percent": 20, "width_of_hyperbolic_range_eV": 0.0, "absorption_of_a_small_sphere_in_water_um2_per_um3": {"400 to 700 nm": 8.0, "700 to 1350 nm": 3.7}, "mean_interband_ε2_from_800_to_2500_nm": 12}, "ground_state": {"method": "r²SCAN", "program": "dft", "energy_above_hull_meV_per_atom": 0, "magnetic_order": "none"}, "notes_on_the_results": {"notes": ["The free electrons' plasma energy is 2.20 eV (2.5 across c and 1.4 along c). The plasmon is given for light polarised across c, where the crystal conducts best. That polarisation's ε₁ first rises through zero at 0.75 eV, but with an ε₂ of 23 that is too damped to count as a plasmon. The lowest zero that is sharp, or has little loss, is the plasmon at 15.04 eV.", "Up to 8 eV, the mean ε₂ of the transitions between bands has a local peak of 30 at 2.6 eV. For light polarised across c, the ε₂ of the transitions between bands is already over 1 at 0.3 eV, the lowest energy that is looked at, so no onset is given. A clear window, in which it stays under 1 just above the plasmon, is looked for only where the plasmon lies under 5 eV.", "At 633 nm, depending on the polarisation, it reflects 46% across c and 55% along c, a contrast of 9 points.", "Between 0.5 and 5 eV, a small sphere of it in water absorbs with its most prominent peak at 1.10 eV, where its cross-section for each volume is 5.3 μm² per μm³ and ε is 3.5 + 11i for the polarisation that absorbs most. By 5 eV that cross-section has risen further, to 61. The sphere's plasmon needs ε₁ near −3.5 and a small ε₂.", "From 3.28 eV to 4.10 eV, ε₁ is negative for one polarisation and positive for another, and that is the widest of several such stretches. But to count as hyperbolic it has to be larger in size than ε₂ in both, and no such range is 0.05 eV wide. Within that stretch it comes nearest at 3.80 eV, where ε is −5.0 + 17i across c and 2.3 + 15i along c."]}, "run_times": {"this_property": ["r²SCAN single point with independent-particle optics (9 atoms, 512 k-points, 65 empty bands): 10 min on 4 vCPUs (AMD EPYC)."]}}